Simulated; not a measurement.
{"formula": "TlPd2F5", "space_group": "Imma", "property": "effective masses", "method": {"name": "r²SCAN without spin–orbit coupling or phonons, as the bare bands' conductivity masses, averaged over each edge's carriers at 300 K", "program": "The DFT code and BoltzTraP2 26.3.1", "known_error": "We have no test on magnets, whose masses depend strongly on the functional."}, "notes": ["A carrier's mass is the harmonic mean over directions.", "The distance to the next band is the least at one k-point, among the states within 0.1 eV of the edge.", "Spin–orbit coupling on its heavy atoms can change the masses markedly.", "The moments are held in their order, which a real crystal may have lost at 300 K. Another order, even of nearly the same energy, can halve or double a heavy mass.", "The remaining notes are on the crystal's structure and ground state.", "r²SCAN can choose the wrong magnetic order, or give one to a crystal that really has none."], "caution": "Some of these results are doubtful; see the notes after them.", "structure": {"cell": {"a": 6.254, "b": 7.756, "c": 10.651}, "sites": [["Tl", "4e", 0, 0.25, 0.6026], ["Pd", "4a", 0, 0, 0], ["Pd", "4c", 0.25, 0.25, 0.25], ["F", "4e", 0, 0.25, 0.9114], ["F", "16j", 0.2323, 0.0708, 0.3809]], "relaxed_in": "r²SCAN", "starting_structure": "a calculated one, made by putting other elements into a structure from the Materials Project or the Crystallography Open Database and relaxing it with the learned potential PET-OMat"}, "values": {"electron_mass_mₑ": 1.7, "electron_masses_by_direction_mₑ": {"along b": 1.1, "along c": 1.6, "along a": 4.0}, "electron_density_of_states_mass_mₑ": 1.8, "effective_density_of_conduction_states_at_300_K_per_cm3": 6e+19, "conduction_bottom_at": "Γ", "distance_to_the_next_conduction_band_of_its_spin_eV": 0.14, "hole_mass_mₑ": 1.3, "hole_masses_by_direction_mₑ": {"along a": 0.45, "along c": 11, "along b": 24}, "hole_density_of_states_mass_mₑ": 3.7, "effective_density_of_valence_states_at_300_K_per_cm3": 1.8e+20, "valence_top_at": "Γ", "distance_to_the_next_valence_band_of_its_spin_eV": 0.62}, "ground_state": {"method": "r²SCAN", "program": "dft", "energy_above_hull_meV_per_atom": 11, "magnetic_order": "antiferromagnetic"}, "notes_on_the_results": {"notes": ["The gap of these bands, 0.69 eV, is well under HSE06's, 2.35, so their edges may be other states than the real ones, or have other shapes.", "The remaining notes are on the crystal's structure and ground state.", "Without a U, the gap in r²SCAN of a compound with moments on an open d shell can be several times too narrow."]}, "run_times": {"this_property": ["r²SCAN single point with band energies, 5 runs (16 atoms, 144 k-points, spin-polarised): from 12 s (bands at 69 k-points) to 64 s (bands at 320 k-points) on 16 vCPUs, summing to 3.6 min.", "BoltzTraP2, band interpolation and Boltzmann transport (16 atoms, 6 bands, 575 irreducible k-points): 7 s on 4 vCPUs (Intel Xeon).", "Together these used 59 vCPU-minutes."]}}